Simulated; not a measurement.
{"formula": "Hf2TiIr2In3", "space_group": "Amm2", "property": "surface energy and work function", "of": {"face": "(0 1 1)", "terminations": ["HfIn, with In at 1.48 Å beneath it as cut", "In, with Ir at 0.67 Å and Hf at 1.18 Å beneath it as cut"]}, "method": {"name": "r²SCAN on a slab", "program": "dft", "known_error": "In our r²SCAN tests, work functions were 0.2 eV too low on average and up to 0.7 (37 faces of 16 crystals), and five elements' mean surface energies within 21% of measurement; compounds' are untested."}, "notes": ["The surface stress is rough: in our test on one face of a metal, it went from 0.8 to 1.9 N/m with the mesh and the thickness.", "The cut breaks 16.9 Hf–In (3.16 Å), 8.5 Hf–Ir (2.76 Å), 8.5 In–In (3.02 Å) and 4.2 Ir–In (3.04 Å) bonds per nm², for the two new faces together.", "The slab's two sides differ, so its energy and stress are their means, and any pair of numbers is in the order of the terminations.", "The slab is bare and stoichiometric. A learned potential (PET-OMat) chose its cut and starting positions, from which r²SCAN relaxed it, with its middle held. A reconstruction may have been missed, and no other thickness was tried.", "The values leave out spin–orbit coupling."], "structure": {"cell": {"a": 3.158, "b": 12.973, "c": 7.436}, "sites": [["Hf", "4d", 0, 0.2101, 0], ["Ti", "2a", 0, 0, 0.37], ["Ir", "4e", 0.5, 0.1625, 0.2933], ["In", "2b", 0.5, 0, 0.0274], ["In", "4e", 0.5, 0.1139, 0.673]], "relaxed_in": "r²SCAN", "starting_structure": "a calculated one from the Open Quantum Materials Database", "slab": {"atoms": 16, "thickness_A": 12.9, "surface_cell": {"a": 3.16, "b": 7.48, "gamma": 90.0}}}, "values": {"mean_surface_energy_J_per_m2": 1.66, "work_function_eV": [4.08, 4.56], "mean_tensile_surface_stress_averaged_over_directions_N_per_m": 1.7, "outer_atoms_move_out_from_slab_middle_A": [{"Hf": -0.29, "In": 0.18}, {"In": 0.07}]}, "ground_state": {"method": "r²SCAN", "program": "dft", "energy_above_hull_meV_per_atom": 14, "magnetic_order": "none"}, "notes_on_the_results": {"notes": ["Another cut of this face gives 1.66 J/m², as the mean of its two sides."]}, "run_times": {"this_property": ["The learned potential PET-OMat, first guess at the structure, which DFT may not use (8 atoms): 11 s on 4 vCPUs (AMD EPYC).", "The learned potential PET-OMat, screening and relaxations of candidate slabs, 3 runs (at most 112 atoms): from 37 s (1 face) to 2.9 min (12 faces) on 16 vCPUs, summing to 4.3 min.", "r²SCAN relaxation in a fixed cell, 6 runs (cell with vacuum): from 27 s (16 atoms, 60 k-points, 5 steps) to 2.5 min (48 atoms, 24 k-points, 5 steps) on 16 vCPUs (AMD EPYC), summing to 7.0 min.", "r²SCAN single point, 12 runs: from 23 s (16 atoms, 144 k-points, cell with vacuum) to 6.0 min (48 atoms, 54 k-points, cell with vacuum) on 16 vCPUs, summing to 14 min.", "Together these used 6.8 vCPU-hours.", "These runs were for 6 cuts of its faces together."]}}